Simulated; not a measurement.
{"formula": "C6H8MnO4S2", "space_group": "P2_12_12", "property": "infrared spectrum", "method": {"name": "r²SCAN+rVV10, from the harmonic vibrations at Γ and the Born charges, with those charges from Berry phases, and with the electronic permittivity in HSE06", "program": "dft", "known_error": "In our tests of r²SCAN on 200 measured infrared and Raman lines of 41 crystals, half of the frequencies were within 1.6% and nine in ten within 7%, soft ones worst, but no intensity was compared with a measurement; none of those tests was on a magnet."}, "notes": ["In our tests HSE06's electronic permittivity was 5% below the measured one in MnO, and 7 to 25% below PBEsol+U's in four oxides.", "By symmetry, the optical modes are 31A, seen in Raman spectra alone; and 30B1 + 31B2 + 31B3, seen in both Raman and infrared spectra.", "Only a few kinds of bond are examined in naming a mode's motion, so it may also stretch others.", "The lines are at their harmonic, transverse frequencies. Stability away from Γ wasn't calculated. Intensities are areas, averaged over directions and for a mole of the formula as it's written. A relative one has the largest as 100, and is null where symmetry forbids the line. Brackets give the direction of the field that is absorbed. Only the main shares of the kinetic energy are given.", "Harmonic stretches of bonds to H lie several per cent above the real ones.", "The remaining notes are on the crystal's structure and ground state.", "Without a U, the gap in r²SCAN+rVV10 of a compound with moments on an open d shell can be several times too narrow.", "r²SCAN+rVV10 can choose the wrong magnetic order, or give one to a crystal that really has none."], "structure": {"cell": {"a": 5.537, "b": 9.276, "c": 8.091}, "sites": [["Mn", "2a", 0, 0, 0.0146], ["H", "4c", 0.0141, 0.2916, 0.4046], ["H", "4c", 0.162, 0.6214, 0.2539], ["H", "4c", 0.1774, 0.9315, 0.5487], ["H", "4c", 0.2422, 0.0815, 0.4236], ["C", "4c", 0.0528, 0.7171, 0.2777], ["C", "4c", 0.1338, 0.9832, 0.431], ["C", "4c", 0.16, 0.2887, 0.1579], ["O", "4c", 0.2061, 0.1866, 0.0619], ["O", "4c", 0.2205, 0.9046, 0.834], ["S", "4c", 0.2464, 0.8731, 0.2623]], "relaxed_in": "r²SCAN+rVV10", "starting_structure": "a measured one from the Crystallography Open Database"}, "values": {"infrared_active_lines": 92, "strongest_line_cm-1": 1582, "its_intensity_km_per_mol": 2093, "total_intensity_km_per_mol": 5310, "highest_polar_longitudinal_frequency_cm-1": 3093, "lines": [{"frequency_cm-1": 73, "symmetry": "B3 (∥ a)", "relative_intensity": 0, "raman_active": true, "kinetic_energy": "C 38%, S 29%, O 16%", "motion": "turns C₆H₈O₄S₂ groups"}, {"frequency_cm-1": 73, "symmetry": "B2 (∥ b)", "relative_intensity": 0, "raman_active": true, "kinetic_energy": "C 42%, S 32%, O 16%"}, {"frequency_cm-1": 83, "symmetry": "B2 (∥ b)", "relative_intensity": 0, "raman_active": true, "kinetic_energy": "O 45%, Mn 22%, C 18%", "motion": "bends C₆H₈O₄S₂ groups"}, {"frequency_cm-1": 85, "symmetry": "A", "relative_intensity": null, "raman_active": true, "kinetic_energy": "S 28%, O 25%, Mn 24%"}, {"frequency_cm-1": 89, "symmetry": "B3 (∥ a)", "relative_intensity": 0, "raman_active": true, "kinetic_energy": "C 45%, S 23%", "motion": "shifts C₆H₈O₄S₂ groups"}, {"frequency_cm-1": 93, "symmetry": "A", "relative_intensity": null, "raman_active": true, "kinetic_energy": "O 58%, C 19%"}, {"frequency_cm-1": 107, "symmetry": "B3 (∥ a)", "relative_intensity": 0, "raman_active": true, "kinetic_energy": "O 37%, Mn 23%, S 22%"}, {"frequency_cm-1": 116, "symmetry": "B1 (∥ c)", "relative_intensity": 0, "raman_active": true, "kinetic_energy": "O 53%, C 25%, S 15%", "motion": "turns C₆H₈O₄S₂ groups"}, {"frequency_cm-1": 122, "symmetry": "B2 (∥ b)", "relative_intensity": 0, "raman_active": true, "kinetic_energy": "C 37%, O 33%, Mn 18%", "motion": "turns C₆H₈O₄S₂ groups"}, {"frequency_cm-1": 126, "symmetry": "B3 (∥ a)", "relative_intensity": 0, "raman_active": true, "kinetic_energy": "O 48%, C 23%, Mn 16%", "motion": "bends C₆H₈O₄S₂ groups"}, {"frequency_cm-1": 128, "symmetry": "B2 (∥ b)", "relative_intensity": 0, "raman_active": true, "kinetic_energy": "S 56%, O 17%, C 16%"}, {"frequency_cm-1": 141, "symmetry": "A", "relative_intensity": null, "raman_active": true, "kinetic_energy": "S 34%, C 31%, O 18%"}, {"frequency_cm-1": 142, "symmetry": "B2 (∥ b)", "relative_intensity": 0, "raman_active": true, "kinetic_energy": "C 31%, Mn 28%, O 20%", "motion": "bends C₆H₈O₄S₂ groups"}, {"frequency_cm-1": 149, "symmetry": "B3 (∥ a)", "relative_intensity": 0, "raman_active": true, "kinetic_energy": "S 38%, C 21%, O 20%", "motion": "bends C₆H₈O₄S₂ groups"}, {"frequency_cm-1": 156, "symmetry": "A", "relative_intensity": null, "raman_active": true, "kinetic_energy": "O 54%, S 24%, C 18%", "motion": "bends C₆H₈O₄S₂ groups"}, {"frequency_cm-1": 157, "symmetry": "B1 (∥ c)", "relative_intensity": 1, "raman_active": true, "kinetic_energy": "O 35%, S 27%, C 25%", "motion": "bends C₆H₈O₄S₂ groups"}, {"frequency_cm-1": 158, "symmetry": "B3 (∥ a)", "relative_intensity": 0, "raman_active": true, "kinetic_energy": "O 71%", "motion": "bends C₆H₈O₄S₂ groups"}, {"frequency_cm-1": 167, "symmetry": "B2 (∥ b)", "relative_intensity": 2, "raman_active": true, "kinetic_energy": "O 79%", "motion": "bends C₆H₈O₄S₂ groups"}, {"frequency_cm-1": 168, "symmetry": "B1 (∥ c)", "relative_intensity": 0, "raman_active": true, "kinetic_energy": "O 68%", "motion": "bends C₆H₈O₄S₂ groups"}, {"frequency_cm-1": 176, "symmetry": "A", "relative_intensity": null, "raman_active": true, "kinetic_energy": "O 48%, S 31%, C 17%", "motion": "bends C₆H₈O₄S₂ groups"}, {"frequency_cm-1": 182, "symmetry": "B1 (∥ c)", "relative_intensity": 0, "raman_active": true, "kinetic_energy": "S 40%, O 30%, C 26%", "motion": "bends C₆H₈O₄S₂ groups"}, {"frequency_cm-1": 194, "symmetry": "B1 (∥ c)", "relative_intensity": 0, "raman_active": true, "kinetic_energy": "S 49%, O 36%", "motion": "bends C₆H₈O₄S₂ groups"}, {"frequency_cm-1": 199, "symmetry": "A", "relative_intensity": null, "raman_active": true, "kinetic_energy": "O 41%, Mn 20%, C 19%", "motion": "bends C₆H₈O₄S₂ groups"}, {"frequency_cm-1": 220, "symmetry": "B2 (∥ b)", "relative_intensity": 4, "raman_active": true, "kinetic_energy": "Mn 42%, S 26%"}, {"frequency_cm-1": 221, "symmetry": "A", "relative_intensity": null, "raman_active": true, "kinetic_energy": "O 32%, Mn 27%, S 22%"}, {"frequency_cm-1": 221, "symmetry": "B3 (∥ a)", "relative_intensity": 2, "raman_active": true, "kinetic_energy": "Mn 47%, O 24%, S 19%"}, {"frequency_cm-1": 235, "symmetry": "B1 (∥ c)", "relative_intensity": 4, "raman_active": true, "kinetic_energy": "Mn 44%, C 23%, O 17%"}, {"frequency_cm-1": 239, "symmetry": "B2 (∥ b)", "relative_intensity": 0, "raman_active": true, "kinetic_energy": "Mn 32%, O 27%, S 23%"}, {"frequency_cm-1": 247, "symmetry": "B3 (∥ a)", "relative_intensity": 0, "raman_active": true, "kinetic_energy": "Mn 38%, O 26%, C 17%"}, {"frequency_cm-1": 247, "symmetry": "A", "relative_intensity": null, "raman_active": true, "kinetic_energy": "C 57%, H 34%", "motion": "bends C₆H₈O₄S₂ groups"}, {"frequency_cm-1": 253, "symmetry": "B1 (∥ c)", "relative_intensity": 2, "raman_active": true, "kinetic_energy": "C 51%, H 31%", "motion": "bends C₆H₈O₄S₂ groups"}, {"frequency_cm-1": 307, "symmetry": "B2 (∥ b)", "relative_intensity": 2, "raman_active": true, "kinetic_energy": "C 34%, H 29%, O 17%", "motion": "bends C₆H₈O₄S₂ groups"}, {"frequency_cm-1": 310, "symmetry": "B1 (∥ c)", "relative_intensity": 0, "raman_active": true, "kinetic_energy": "O 54%, S 20%, C 15%", "motion": "bends C₆H₈O₄S₂ groups"}, {"frequency_cm-1": 313, "symmetry": "A", "relative_intensity": null, "raman_active": true, "kinetic_energy": "O 48%, S 20%, C 17%", "motion": "bends C₆H₈O₄S₂ groups"}, {"frequency_cm-1": 313, "symmetry": "B3 (∥ a)", "relative_intensity": 0, "raman_active": true, "kinetic_energy": "C 45%, H 34%", "motion": "bends C₆H₈O₄S₂ groups"}, {"frequency_cm-1": 313, "symmetry": "B2 (∥ b)", "relative_intensity": 5, "raman_active": true, "kinetic_energy": "O 47%, C 21%", "motion": "bends C₆H₈O₄S₂ groups"}, {"frequency_cm-1": 328, "symmetry": "B3 (∥ a)", "relative_intensity": 0, "raman_active": true, "kinetic_energy": "O 52%, Mn 17%", "motion": "bends C₆H₈O₄S₂ groups"}, {"frequency_cm-1": 344, "symmetry": "A", "relative_intensity": null, "raman_active": true, "kinetic_energy": "H 33%, S 32%, C 20%", "motion": "bends C₆H₈O₄S₂ groups"}, {"frequency_cm-1": 347, "symmetry": "B1 (∥ c)", "relative_intensity": 0, "raman_active": true, "kinetic_energy": "H 37%, S 27%, C 25%", "motion": "bends C₆H₈O₄S₂ groups"}, {"frequency_cm-1": 451, "symmetry": "B3 (∥ a)", "relative_intensity": 0, "raman_active": true, "kinetic_energy": "C 44%, H 23%, S 16%", "motion": "bends C₆H₈O₄S₂ groups"}, {"frequency_cm-1": 456, "symmetry": "B2 (∥ b)", "relative_intensity": 0, "raman_active": true, "kinetic_energy": "C 45%, H 21%, S 18%", "motion": "bends C₆H₈O₄S₂ groups"}, {"frequency_cm-1": 485, "symmetry": "B3 (∥ a)", "relative_intensity": 2, "raman_active": true, "kinetic_energy": "O 45%, S 25%, C 18%", "motion": "bends C₆H₈O₄S₂ groups"}, {"frequency_cm-1": 487, "symmetry": "B2 (∥ b)", "relative_intensity": 3, "raman_active": true, "kinetic_energy": "O 45%, S 25%, C 19%", "motion": "bends C₆H₈O₄S₂ groups"}, {"frequency_cm-1": 487, "symmetry": "A", "relative_intensity": null, "raman_active": true, "kinetic_energy": "O 60%, S 21%", "motion": "bends C₆H₈O₄S₂ groups"}, {"frequency_cm-1": 496, "symmetry": "B1 (∥ c)", "relative_intensity": 2, "raman_active": true, "kinetic_energy": "O 56%, S 20%, C 17%", "motion": "bends C₆H₈O₄S₂ groups"}, {"frequency_cm-1": 562, "symmetry": "B1 (∥ c)", "relative_intensity": 1, "raman_active": true, "kinetic_energy": "C 43%, H 38%, O 17%", "motion": "bends C₆H₈O₄S₂ groups"}, {"frequency_cm-1": 563, "symmetry": "A", "relative_intensity": null, "raman_active": true, "kinetic_energy": "C 44%, H 39%, O 15%", "motion": "bends C₆H₈O₄S₂ groups"}, {"frequency_cm-1": 566, "symmetry": "B2 (∥ b)", "relative_intensity": 0, "raman_active": true, "kinetic_energy": "C 45%, H 33%, O 17%", "motion": "bends C₆H₈O₄S₂ groups"}, {"frequency_cm-1": 566, "symmetry": "B3 (∥ a)", "relative_intensity": 0, "raman_active": true, "kinetic_energy": "C 46%, H 33%, O 16%", "motion": "bends C₆H₈O₄S₂ groups"}, {"frequency_cm-1": 644, "symmetry": "A", "relative_intensity": null, "raman_active": true, "kinetic_energy": "C 57%, S 30%", "motion": "stretches C–S"}, {"frequency_cm-1": 646, "symmetry": "B1 (∥ c)", "relative_intensity": 0, "raman_active": true, "kinetic_energy": "C 56%, S 30%", "motion": "stretches C–S"}, {"frequency_cm-1": 674, "symmetry": "B2 (∥ b)", "relative_intensity": 0, "raman_active": true, "kinetic_energy": "C 47%, O 21%, H 18%"}, {"frequency_cm-1": 676, "symmetry": "B3 (∥ a)", "relative_intensity": 2, "raman_active": true, "kinetic_energy": "C 48%, H 24%, S 18%"}, {"frequency_cm-1": 679, "symmetry": "A", "relative_intensity": null, "raman_active": true, "kinetic_energy": "O 48%, C 46%", "motion": "bends C₆H₈O₄S₂ groups"}, {"frequency_cm-1": 682, "symmetry": "B1 (∥ c)", "relative_intensity": 2, "raman_active": true, "kinetic_energy": "O 50%, C 44%", "motion": "bends C₆H₈O₄S₂ groups"}, {"frequency_cm-1": 684, "symmetry": "B3 (∥ a)", "relative_intensity": 1, "raman_active": true, "kinetic_energy": "C 46%, O 39%", "motion": "bends C₆H₈O₄S₂ groups"}, {"frequency_cm-1": 691, "symmetry": "B2 (∥ b)", "relative_intensity": 0, "raman_active": true, "kinetic_energy": "C 47%, O 30%", "motion": "bends C₆H₈O₄S₂ groups"}, {"frequency_cm-1": 784, "symmetry": "B3 (∥ a)", "relative_intensity": 3, "raman_active": true, "kinetic_energy": "C 61%, S 15%", "motion": "stretches C–S"}, {"frequency_cm-1": 785, "symmetry": "B2 (∥ b)", "relative_intensity": 3, "raman_active": true, "kinetic_energy": "C 61%", "motion": "stretches C–S"}, {"frequency_cm-1": 786, "symmetry": "A", "relative_intensity": null, "raman_active": true, "kinetic_energy": "C 62%", "motion": "stretches C–S"}, {"frequency_cm-1": 792, "symmetry": "B1 (∥ c)", "relative_intensity": 0, "raman_active": true, "kinetic_energy": "C 62%", "motion": "stretches C–S"}, {"frequency_cm-1": 835, "symmetry": "B3 (∥ a)", "relative_intensity": 0, "raman_active": true, "kinetic_energy": "C 49%, H 47%", "motion": "bends C₆H₈O₄S₂ groups"}, {"frequency_cm-1": 843, "symmetry": "B2 (∥ b)", "relative_intensity": 0, "raman_active": true, "kinetic_energy": "H 51%, C 45%", "motion": "bends C₆H₈O₄S₂ groups"}, {"frequency_cm-1": 874, "symmetry": "B1 (∥ c)", "relative_intensity": 0, "raman_active": true, "kinetic_energy": "H 48%, C 47%", "motion": "bends C₆H₈O₄S₂ groups"}, {"frequency_cm-1": 876, "symmetry": "A", "relative_intensity": null, "raman_active": true, "kinetic_energy": "H 50%, C 45%", "motion": "bends C₆H₈O₄S₂ groups"}, {"frequency_cm-1": 902, "symmetry": "B2 (∥ b)", "relative_intensity": 0, "raman_active": true, "kinetic_energy": "C 52%, H 40%", "motion": "bends C₆H₈O₄S₂ groups"}, {"frequency_cm-1": 909, "symmetry": "B3 (∥ a)", "relative_intensity": 1, "raman_active": true, "kinetic_energy": "C 50%, H 40%", "motion": "bends C₆H₈O₄S₂ groups"}, {"frequency_cm-1": 929, "symmetry": "B1 (∥ c)", "relative_intensity": 0, "raman_active": true, "kinetic_energy": "C 43%, O 41%", "motion": "stretches C–C"}, {"frequency_cm-1": 930, "symmetry": "A", "relative_intensity": null, "raman_active": true, "kinetic_energy": "C 44%, O 42%", "motion": "stretches C–C"}, {"frequency_cm-1": 932, "symmetry": "B2 (∥ b)", "relative_intensity": 0, "raman_active": true, "kinetic_energy": "O 45%, C 44%", "motion": "stretches C–C"}, {"frequency_cm-1": 934, "symmetry": "B3 (∥ a)", "relative_intensity": 1, "raman_active": true, "kinetic_energy": "C 44%, O 42%", "motion": "stretches C–C"}, {"frequency_cm-1": 941, "symmetry": "A", "relative_intensity": null, "raman_active": true, "kinetic_energy": "C 53%, H 40%", "motion": "bends C₆H₈O₄S₂ groups"}, {"frequency_cm-1": 942, "symmetry": "B1 (∥ c)", "relative_intensity": 2, "raman_active": true, "kinetic_energy": "C 53%, H 40%", "motion": "bends C₆H₈O₄S₂ groups"}, {"frequency_cm-1": 1047, "symmetry": "A", "relative_intensity": null, "raman_active": true, "kinetic_energy": "C 72%, H 26%", "motion": "stretches C–C"}, {"frequency_cm-1": 1049, "symmetry": "B1 (∥ c)", "relative_intensity": 0, "raman_active": true, "kinetic_energy": "C 71%, H 27%", "motion": "stretches C–C"}, {"frequency_cm-1": 1144, "symmetry": "B2 (∥ b)", "relative_intensity": 0, "raman_active": true, "kinetic_energy": "H 92%", "motion": "bends C₆H₈O₄S₂ groups"}, {"frequency_cm-1": 1149, "symmetry": "B3 (∥ a)", "relative_intensity": 1, "raman_active": true, "kinetic_energy": "H 93%", "motion": "bends C₆H₈O₄S₂ groups"}, {"frequency_cm-1": 1193, "symmetry": "B1 (∥ c)", "relative_intensity": 0, "raman_active": true, "kinetic_energy": "H 85%", "motion": "bends C₆H₈O₄S₂ groups"}, {"frequency_cm-1": 1194, "symmetry": "B3 (∥ a)", "relative_intensity": 0, "raman_active": true, "kinetic_energy": "H 86%", "motion": "bends C₆H₈O₄S₂ groups"}, {"frequency_cm-1": 1196, "symmetry": "A", "relative_intensity": null, "raman_active": true, "kinetic_energy": "H 86%", "motion": "bends C₆H₈O₄S₂ groups"}, {"frequency_cm-1": 1207, "symmetry": "B2 (∥ b)", "relative_intensity": 3, "raman_active": true, "kinetic_energy": "H 87%", "motion": "bends C₆H₈O₄S₂ groups"}, {"frequency_cm-1": 1230, "symmetry": "A", "relative_intensity": null, "raman_active": true, "kinetic_energy": "H 87%", "motion": "bends C₆H₈O₄S₂ groups"}, {"frequency_cm-1": 1232, "symmetry": "B1 (∥ c)", "relative_intensity": 0, "raman_active": true, "kinetic_energy": "H 87%", "motion": "bends C₆H₈O₄S₂ groups"}, {"frequency_cm-1": 1249, "symmetry": "B2 (∥ b)", "relative_intensity": 4, "raman_active": true, "kinetic_energy": "H 77%, C 19%", "motion": "bends C₆H₈O₄S₂ groups"}, {"frequency_cm-1": 1256, "symmetry": "A", "relative_intensity": null, "raman_active": true, "kinetic_energy": "H 78%, C 18%", "motion": "bends C₆H₈O₄S₂ groups"}, {"frequency_cm-1": 1257, "symmetry": "B3 (∥ a)", "relative_intensity": 2, "raman_active": true, "kinetic_energy": "H 77%, C 19%", "motion": "bends C₆H₈O₄S₂ groups"}, {"frequency_cm-1": 1264, "symmetry": "B1 (∥ c)", "relative_intensity": 0, "raman_active": true, "kinetic_energy": "H 79%, C 17%", "motion": "bends C₆H₈O₄S₂ groups"}, {"frequency_cm-1": 1307, "symmetry": "A", "relative_intensity": null, "raman_active": true, "kinetic_energy": "H 80%, C 20%", "motion": "bends C₆H₈O₄S₂ groups"}, {"frequency_cm-1": 1308, "symmetry": "B1 (∥ c)", "relative_intensity": 0, "raman_active": true, "kinetic_energy": "H 80%, C 20%", "motion": "bends C₆H₈O₄S₂ groups"}, {"frequency_cm-1": 1316, "symmetry": "B3 (∥ a)", "relative_intensity": 0, "raman_active": true, "kinetic_energy": "H 79%, C 21%", "motion": "bends C₆H₈O₄S₂ groups"}, {"frequency_cm-1": 1320, "symmetry": "B2 (∥ b)", "relative_intensity": 0, "raman_active": true, "kinetic_energy": "H 78%, C 21%", "motion": "bends C₆H₈O₄S₂ groups"}, {"frequency_cm-1": 1393, "symmetry": "B1 (∥ c)", "relative_intensity": 20, "raman_active": true, "kinetic_energy": "C 50%, O 33%, H 17%", "motion": "stretches C–O symmetrically"}, {"frequency_cm-1": 1395, "symmetry": "B3 (∥ a)", "relative_intensity": 20, "raman_active": true, "kinetic_energy": "H 39%, C 38%, O 23%"}, {"frequency_cm-1": 1400, "symmetry": "A", "relative_intensity": null, "raman_active": true, "kinetic_energy": "H 67%, C 22%", "motion": "bends C₆H₈O₄S₂ groups"}, {"frequency_cm-1": 1401, "symmetry": "B2 (∥ b)", "relative_intensity": 0, "raman_active": true, "kinetic_energy": "C 44%, O 28%, H 28%", "motion": "stretches C–O symmetrically"}, {"frequency_cm-1": 1405, "symmetry": "A", "relative_intensity": null, "raman_active": true, "kinetic_energy": "C 43%, O 29%, H 28%", "motion": "stretches C–O symmetrically"}, {"frequency_cm-1": 1412, "symmetry": "B3 (∥ a)", "relative_intensity": 7, "raman_active": true, "kinetic_energy": "H 56%, C 27%, O 17%", "motion": "bends C₆H₈O₄S₂ groups"}, {"frequency_cm-1": 1413, "symmetry": "B2 (∥ b)", "relative_intensity": 11, "raman_active": true, "kinetic_energy": "H 68%, C 21%", "motion": "bends C₆H₈O₄S₂ groups"}, {"frequency_cm-1": 1416, "symmetry": "B1 (∥ c)", "relative_intensity": 0, "raman_active": true, "kinetic_energy": "H 78%", "motion": "bends C₆H₈O₄S₂ groups"}, {"frequency_cm-1": 1450, "symmetry": "B3 (∥ a)", "relative_intensity": 0, "raman_active": true, "kinetic_energy": "H 93%", "motion": "bends C₆H₈O₄S₂ groups"}, {"frequency_cm-1": 1450, "symmetry": "B2 (∥ b)", "relative_intensity": 0, "raman_active": true, "kinetic_energy": "H 92%", "motion": "bends C₆H₈O₄S₂ groups"}, {"frequency_cm-1": 1452, "symmetry": "B1 (∥ c)", "relative_intensity": 0, "raman_active": true, "kinetic_energy": "H 91%", "motion": "bends C₆H₈O₄S₂ groups"}, {"frequency_cm-1": 1460, "symmetry": "A", "relative_intensity": null, "raman_active": true, "kinetic_energy": "H 93%", "motion": "bends C₆H₈O₄S₂ groups"}, {"frequency_cm-1": 1582, "symmetry": "B2 (∥ b)", "relative_intensity": 100, "raman_active": true, "kinetic_energy": "C 71%, O 26%", "motion": "stretches C–O antisymmetrically"}, {"frequency_cm-1": 1589, "symmetry": "B3 (∥ a)", "relative_intensity": 7, "raman_active": true, "kinetic_energy": "C 72%, O 27%", "motion": "stretches C–O antisymmetrically"}, {"frequency_cm-1": 1591, "symmetry": "A", "relative_intensity": null, "raman_active": true, "kinetic_energy": "C 71%, O 26%", "motion": "stretches C–O antisymmetrically"}, {"frequency_cm-1": 1651, "symmetry": "B1 (∥ c)", "relative_intensity": 6, "raman_active": true, "kinetic_energy": "C 69%, O 28%", "motion": "stretches C–O antisymmetrically"}, {"frequency_cm-1": 3021, "symmetry": "B3 (∥ a)", "relative_intensity": 0, "raman_active": true, "kinetic_energy": "H 94%", "motion": "stretches C–H symmetrically"}, {"frequency_cm-1": 3023, "symmetry": "B1 (∥ c)", "relative_intensity": 0, "raman_active": true, "kinetic_energy": "H 94%", "motion": "stretches C–H symmetrically"}, {"frequency_cm-1": 3023, "symmetry": "A", "relative_intensity": null, "raman_active": true, "kinetic_energy": "H 94%", "motion": "stretches C–H symmetrically"}, {"frequency_cm-1": 3025, "symmetry": "B2 (∥ b)", "relative_intensity": 0, "raman_active": true, "kinetic_energy": "H 94%", "motion": "stretches C–H symmetrically"}, {"frequency_cm-1": 3028, "symmetry": "B2 (∥ b)", "relative_intensity": 0, "raman_active": true, "kinetic_energy": "H 95%", "motion": "stretches C–H symmetrically"}, {"frequency_cm-1": 3029, "symmetry": "A", "relative_intensity": null, "raman_active": true, "kinetic_energy": "H 95%", "motion": "stretches C–H symmetrically"}, {"frequency_cm-1": 3031, "symmetry": "B1 (∥ c)", "relative_intensity": 0, "raman_active": true, "kinetic_energy": "H 95%", "motion": "stretches C–H symmetrically"}, {"frequency_cm-1": 3032, "symmetry": "B3 (∥ a)", "relative_intensity": 0, "raman_active": true, "kinetic_energy": "H 95%", "motion": "stretches C–H symmetrically"}, {"frequency_cm-1": 3076, "symmetry": "B1 (∥ c)", "relative_intensity": 2, "raman_active": true, "kinetic_energy": "H 91%", "motion": "stretches C–H antisymmetrically"}, {"frequency_cm-1": 3077, "symmetry": "A", "relative_intensity": null, "raman_active": true, "kinetic_energy": "H 91%", "motion": "stretches C–H antisymmetrically"}, {"frequency_cm-1": 3085, "symmetry": "B3 (∥ a)", "relative_intensity": 0, "raman_active": true, "kinetic_energy": "H 91%", "motion": "stretches C–H antisymmetrically"}, {"frequency_cm-1": 3086, "symmetry": "B2 (∥ b)", "relative_intensity": 0, "raman_active": true, "kinetic_energy": "H 91%", "motion": "stretches C–H antisymmetrically"}, {"frequency_cm-1": 3090, "symmetry": "B1 (∥ c)", "relative_intensity": 0, "raman_active": true, "kinetic_energy": "H 91%", "motion": "stretches C–H antisymmetrically"}, {"frequency_cm-1": 3090, "symmetry": "A", "relative_intensity": null, "raman_active": true, "kinetic_energy": "H 91%", "motion": "stretches C–H antisymmetrically"}, {"frequency_cm-1": 3091, "symmetry": "B2 (∥ b)", "relative_intensity": 7, "raman_active": true, "kinetic_energy": "H 91%", "motion": "stretches C–H antisymmetrically"}, {"frequency_cm-1": 3092, "symmetry": "B3 (∥ a)", "relative_intensity": 2, "raman_active": true, "kinetic_energy": "H 91%", "motion": "stretches C–H antisymmetrically"}]}, "ground_state": {"method": "r²SCAN+rVV10", "program": "dft", "energy_above_hull_meV_per_atom": 157, "magnetic_order": "antiferromagnetic"}, "notes_on_the_results": {"notes": ["The Born charges, as means over directions and each element's atoms, are 2.36 for Mn, 0.08 for H, 0.57 for C, −1.53 for O and −0.15 for S. A line's dipole needn't follow from the mean Born charges, since their principal values run from −0.47 to 3.00 for C, from −3.03 to −0.64 for O and from −0.51 to 0.15 for S.", "The remaining notes are on the crystal's structure and ground state.", "Its volume ends 5% smaller than in the measured structure from which it began. The calculation leaves out thermal and zero-point expansion."]}, "run_times": {"this_property": ["r²SCAN+rVV10 finite-difference Γ-point phonons with their ground state (42 atoms, 24 k-points, spin-polarised): 17 min on 16 vCPUs (AMD EPYC).", "r²SCAN+rVV10 single point with Berry-phase polarisation, 64 runs (42 atoms, 36 k-points, spin-polarised): 13 to 25 s each on 16 vCPUs, summing to 19 min.", "HSE06 single point (42 atoms, 8 k-points, spin-polarised): 42 s on 16 vCPUs (AMD EPYC).", "HSE06 DFPT permittivity and Born charges with their ground state (42 atoms, 8 k-points, further k-points of its own for the field's response, spin-polarised): 4.0 min on 32 vCPUs (AMD EPYC).", "Together these used 12 vCPU-hours."]}}